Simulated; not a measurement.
{"material": "amorphous SiO₂/largely crystalline HfO₂ with an oxide layer of 75% Ce and 25% Sr", "family": "dipole layers between amorphous silica and largely crystalline hafnia", "design": {"dopant": "Sr", "codopant": "Ce", "share": 75}, "added_cations_1e14_per_cm2": {"Ce": 5.44, "Sr": 1.81}, "method": "Learned potentials made this structure. NEP89 quenched the two films, and PET-MAD relaxed them, and then, with every mass set to 25 u, melted the middle of the stack at 5000 K, held it at 3200 K for 4.5 ps, cooled it to 1400 K in 9 ps and then to 100 K, and relaxed it. r²SCAN at 500 eV (PAW, Γ point, dipole correction) then relaxed it for up to 12 steps, towards 0.12 eV/Å. Atoms tagged 0 stayed where the potentials put them, and those tagged 2 moved as one body. The undoped stacks' and crystalline oxides' values were calculated beforehand in the DFT code, with the same PAW files. A threshold shift is the vacuum step of a blank, which is the same stack with a layer of HfO₂, less this stack's.", "check_against_measurements": "This method missed its check: for six elements, differences between mean shifts were 0.32 V off, where 0.25 was allowed and predicting no change gives 0.44. That supports a large change's direction, and not its size. The other quantities are unchecked. No measured shift was compared for Ce. Measured with Sr alone, in other stacks: the most negative of five caps of unknown dose (Kirsch et al., Applied Physics Letters, 2008), whose shifts were 0.25 to 0.6 V in size (Sivasubramani et al., VLSI Symposium 2007).", "limits": "There is no silicon channel, gate metal or fixed charge, and the layer was put at the interface by hand. The potentials have no explicit long-range electrostatics. PET-MAD's energies favour large dipoles more than r²SCAN's do, so it probably exaggerates differences between layers. The slab's free faces can set its gap. The melt's height is fixed by an assumed volume for each oxide, which the added thickness mostly repeats.", "note": "This is one small glass. Its step scatters from glass to glass by 0.6 to 1.2 V, depending on the layer, so only the mean of many is a prediction. A state's shares are as the DFT code divides it among the atoms, and another division would give other shares.", "zero_of_the_shifts": "The blank only adds HfO₂ to HfO₂, which should shift nothing, yet its vacuum step lies 0.26 ± 0.05 V from that of the stack with no layer, for an unknown cause. So the zero of these shifts is unsure by about that much, and those from the blank were mostly more negative than the measured ones.", "threshold_shift_of_all_cells_V": {"mean": -0.599, "standard_error": 0.063, "cells": 122, "mean_from_the_stack_with_no_layer": -0.347}, "r2SCAN": {"vacuum_step_hafnia_less_silica_eV": -1.034, "slab_gap_eV": 1.414, "highest_filled_state_shares": {"Si": 0.01, "O": 0.88, "Hf": 0.01, "Ce": 0.1, "Sr": 0.0}, "lowest_empty_state_shares": {"Si": 0.0, "O": 0.03, "Hf": 0.0, "Ce": 0.97, "Sr": 0.0}, "threshold_shift_V": -0.385, "largest_force_left_eV_per_angstrom": 0.568, "dopants": {"Ce": {"effective_coordination_number": 4.13, "oxygen_bond_angstrom": 2.184, "share_of_its_oxygens_on_Si": 0.45, "share_of_its_oxygens_on_Hf": 0.36}, "Sr": {"effective_coordination_number": 5.0, "oxygen_bond_angstrom": 2.503, "share_of_its_oxygens_on_Si": 0.67, "share_of_its_oxygens_on_Hf": 0.25}}, "Si_O_Si_bridges": 41, "oxygens_on_one_Si": 14, "O_O_bonds": 0}, "structure_from_the_learned_potentials": {"cell_angstrom": [10.5, 10.5, 30.0], "elements": "Si O O Si Si Si Si O O Si Si O Si O O O O O O Si O O Si O O O O Si O Si O Si O O O O O O Si O O O Si O Si O Si Si O Si O Si Si O O Si O O O O O O O Si O Si O O O O O O O O O Hf Hf Hf O O O Hf O Hf O Hf O Hf Hf Hf O O O Hf O O Hf Hf O O Hf Hf O O O Hf O O Hf O O Hf O O O O O Hf Hf O O Hf O O Hf O O Hf Hf O O O O O O O O O O O Hf O O O O Ce O Ce Ce O O O Ce Ce O O O O Sr O O O O O Sr Ce", "tags": "0001100000110101011101100110010111110111010011111000110111100100101010101212122222122221221121121121212111221112112121221122122221112112112111221111111111111111111111", "positions_angstrom": [[0.76, 0.581, 6.165], [4.452, 4.374, 8.331], [8.65, 3.185, 7.054], [3.77, 3.445, 12.167], [9.137, 3.335, 10.448], [4.683, 7.5, 6.864], [5.706, 1.906, 6.257], [0.191, 9.733, 6.872], [2.17, 0.05, 5.512], [8.631, 1.666, 6.465], [6.69, 7.185, 10.956], [5.218, 6.655, 10.475], [9.533, 9.768, 8.014], [2.16, 2.936, 15.016], [4.379, 6.017, 6.252], [9.914, 3.687, 11.813], [1.183, 1.844, 7.09], [7.712, 3.028, 13.505], [0.064, 4.797, 17.206], [1.194, 10.294, 16.317], [5.341, 3.475, 5.993], [5.989, 10.498, 9.644], [6.755, 2.617, 12.258], [3.704, 10.429, 7.767], [3.813, 7.754, 8.22], [2.486, 7.332, 13.117], [7.527, 3.194, 10.896], [9.352, 4.511, 7.658], [2.787, 3.875, 6.354], [2.255, 5.794, 13.679], [4.206, 8.718, 5.874], [9.375, 3.729, 17.295], [10.369, 9.89, 9.381], [7.077, 1.973, 17.41], [1.071, 1.229, 17.157], [8.561, 0.018, 11.069], [7.197, 1.58, 5.715], [6.669, 8.773, 11.387], [3.259, 4.341, 9.413], [7.447, 6.356, 12.095], [8.646, 0.603, 7.707], [4.002, 3.595, 10.594], [1.56, 3.396, 7.302], [2.054, 3.38, 8.847], [3.826, 7.175, 9.806], [9.19, 2.76, 15.993], [3.375, 8.573, 12.551], [2.566, 0.789, 11.372], [3.426, 8.295, 10.896], [7.62, 7.162, 8.013], [9.89, 1.242, 5.472], [4.726, 0.668, 8.798], [6.91, 10.328, 11.004], [2.829, 2.109, 12.313], [8.622, 8.436, 8.01], [9.993, 0.522, 10.449], [7.476, 6.909, 9.573], [3.566, 0.872, 10.06], [5.492, 4.73, 16.757], [9.582, 4.357, 9.254], [0.354, 4.46, 7.022], [5.369, 8.707, 16.852], [4.675, 0.869, 5.538], [4.265, 4.461, 6.706], [4.998, 3.281, 18.901], [3.661, 10.243, 6.142], [2.825, 5.874, 9.744], [8.454, 5.859, 7.429], [0.876, 0.797, 11.286], [5.608, 1.663, 7.874], [9.639, 1.944, 9.811], [6.298, 7.531, 7.126], [10.144, 5.013, 20.726], [6.61, 1.613, 24.526], [7.352, 6.945, 18.6], [5.172, 1.612, 23.0], [6.072, 1.473, 19.086], [10.428, 5.107, 22.996], [6.285, 10.361, 22.713], [9.055, 5.106, 24.464], [3.759, 6.867, 22.521], [10.422, 1.611, 22.997], [2.166, 7.214, 18.785], [5.17, 8.613, 23.006], [3.757, 10.365, 22.518], [7.758, 10.36, 24.098], [9.017, 3.352, 22.513], [3.55, 6.923, 20.418], [7.76, 6.86, 24.098], [7.761, 3.357, 24.096], [1.987, 3.318, 18.89], [7.406, 10.361, 15.588], [3.799, 8.617, 24.478], [1.227, 5.338, 18.854], [7.595, 4.93, 20.216], [9.011, 6.862, 22.514], [3.494, 10.355, 20.452], [8.595, 10.274, 20.45], [1.358, 8.612, 24.525], [10.15, 6.919, 18.909], [2.508, 6.862, 24.103], [8.88, 3.345, 20.475], [6.294, 3.36, 22.705], [9.955, 10.484, 19.059], [5.01, 1.97, 15.632], [3.556, 3.408, 20.395], [1.044, 3.359, 22.705], [6.616, 5.108, 24.526], [0.979, 1.548, 19.198], [4.928, 8.599, 20.759], [8.224, 5.403, 14.97], [2.51, 3.359, 24.099], [7.613, 1.683, 20.401], [4.811, 6.847, 18.762], [1.037, 6.861, 22.712], [2.065, 10.317, 19.014], [1.035, 10.363, 22.712], [8.688, 6.774, 20.29], [2.506, 10.363, 24.102], [9.051, 8.612, 24.468], [7.368, 10.211, 18.686], [6.062, 8.584, 18.946], [3.801, 1.612, 24.474], [3.766, 3.358, 22.517], [6.114, 5.212, 18.72], [6.286, 6.862, 22.715], [1.364, 5.109, 24.525], [10.422, 8.612, 22.998], [5.177, 5.109, 23.001], [2.359, 8.61, 20.794], [2.82, 5.231, 17.574], [10.062, 8.626, 20.877], [9.007, 10.362, 22.511], [4.938, 5.155, 20.77], [2.456, 1.642, 20.666], [6.611, 8.611, 24.528], [10.208, 1.731, 20.913], [7.559, 8.512, 20.538], [1.358, 1.615, 24.527], [4.935, 1.601, 20.889], [0.829, 8.727, 19.266], [2.42, 5.205, 20.528], [3.804, 5.11, 24.47], [9.051, 1.606, 24.471], [0.644, 5.522, 13.75], [3.207, 7.216, 16.529], [2.719, 10.067, 12.41], [8.811, 0.513, 16.805], [3.28, 3.475, 16.428], [0.341, 9.156, 17.201], [9.708, 2.82, 18.636], [0.097, 0.117, 15.134], [8.986, 5.234, 13.157], [6.801, 3.432, 15.706], [5.301, 3.267, 12.711], [4.815, 10.409, 18.875], [2.939, 4.722, 12.63], [7.945, 4.466, 17.574], [9.539, 6.953, 16.496], [1.413, 7.196, 16.003], [6.431, 1.008, 12.043], [3.228, 5.565, 14.976], [2.735, 9.836, 15.99], [4.578, 8.848, 13.617], [0.375, 2.121, 13.768], [5.03, 10.167, 15.414]]}, "structure_after_r2SCAN": {"cell_angstrom": [10.5, 10.5, 30.0], "elements": "Si O O Si Si Si Si O O Si Si O Si O O O O O O Si O O Si O O O O Si O Si O Si O O O O O O Si O O O Si O Si O Si Si O Si O Si Si O O Si O O O O O O O Si O Si O O O O O O O O O Hf Hf Hf O O O Hf O Hf O Hf O Hf Hf Hf O O O Hf O O Hf Hf O O Hf Hf O O O Hf O O Hf O O Hf O O O O O Hf Hf O O Hf O O Hf O O Hf Hf O O O O O O O O O O O Hf O O O O Ce O Ce Ce O O O Ce Ce O O O O Sr O O O O O Sr Ce", "tags": "0001100000110101011101100110010111110111010011111000110111100100101010101212122222122221221121121121212111221112112121221122122221112112112111221111111111111111111111", "positions_angstrom": [[0.76, 0.581, 6.165], [4.452, 4.374, 8.331], [8.65, 3.185, 7.054], [3.703, 3.413, 12.124], [9.098, 3.347, 10.433], [4.683, 7.5, 6.864], [5.706, 1.906, 6.257], [0.191, 9.733, 6.872], [2.17, 0.05, 5.512], [8.631, 1.666, 6.465], [6.665, 7.178, 10.945], [5.205, 6.636, 10.454], [9.533, 9.768, 8.014], [1.995, 2.941, 14.756], [4.379, 6.017, 6.252], [9.88, 3.73, 11.792], [1.183, 1.844, 7.09], [7.65, 3.115, 13.473], [0.191, 4.806, 17.087], [1.407, 10.479, 16.136], [5.341, 3.475, 5.993], [5.992, 10.507, 9.644], [6.7, 2.659, 12.235], [3.704, 10.429, 7.767], [3.813, 7.754, 8.22], [2.623, 7.233, 12.97], [7.489, 3.209, 10.87], [9.352, 4.511, 7.658], [2.787, 3.875, 6.354], [2.319, 5.755, 13.625], [4.206, 8.718, 5.874], [9.477, 3.755, 17.16], [10.343, 9.887, 9.39], [7.154, 1.931, 17.183], [1.306, 1.398, 16.995], [8.55, 0.02, 11.106], [7.197, 1.58, 5.715], [6.668, 8.77, 11.368], [3.256, 4.338, 9.412], [7.365, 6.331, 12.106], [8.646, 0.603, 7.707], [4.01, 3.554, 10.561], [1.56, 3.396, 7.302], [2.054, 3.38, 8.847], [3.818, 7.169, 9.786], [9.26, 2.817, 15.842], [3.422, 8.552, 12.486], [2.557, 0.736, 11.349], [3.458, 8.342, 10.825], [7.62, 7.162, 8.013], [9.89, 1.242, 5.472], [4.726, 0.668, 8.798], [6.897, 10.333, 11.01], [2.832, 2.044, 12.281], [8.622, 8.436, 8.01], [9.969, 0.519, 10.454], [7.478, 6.908, 9.576], [3.565, 0.846, 10.05], [5.622, 5.044, 16.666], [9.582, 4.357, 9.254], [0.354, 4.46, 7.022], [5.507, 8.728, 16.715], [4.675, 0.869, 5.538], [4.265, 4.461, 6.706], [5.19, 3.298, 18.719], [3.661, 10.243, 6.142], [2.819, 5.869, 9.74], [8.454, 5.859, 7.429], [0.86, 0.781, 11.274], [5.608, 1.663, 7.874], [9.606, 1.944, 9.83], [6.298, 7.531, 7.126], [10.406, 5.035, 20.482], [6.855, 1.649, 24.34], [7.504, 6.966, 18.544], [5.417, 1.648, 22.814], [6.253, 1.5, 18.928], [10.673, 5.144, 22.81], [6.53, 10.397, 22.527], [9.3, 5.142, 24.278], [4.004, 6.904, 22.335], [10.667, 1.648, 22.811], [2.367, 7.166, 18.623], [5.415, 8.649, 22.82], [4.002, 10.401, 22.332], [8.003, 10.396, 23.912], [9.262, 3.388, 22.327], [3.724, 6.963, 20.257], [8.005, 6.896, 23.912], [8.006, 3.393, 23.91], [2.109, 3.328, 18.809], [7.486, 10.424, 15.347], [4.044, 8.653, 24.292], [1.375, 5.353, 18.764], [7.832, 5.005, 20.166], [9.255, 6.898, 22.328], [3.7, 10.396, 20.28], [8.851, 10.346, 20.257], [1.603, 8.648, 24.339], [10.332, 7.0, 18.651], [2.753, 6.898, 23.917], [9.054, 3.401, 20.3], [6.538, 3.396, 22.519], [10.147, 10.49, 18.785], [5.036, 2.12, 15.527], [3.74, 3.42, 20.224], [1.289, 3.396, 22.519], [6.861, 5.144, 24.34], [1.146, 1.562, 19.077], [5.146, 8.642, 20.588], [8.394, 5.514, 14.966], [2.754, 3.396, 23.913], [7.816, 1.743, 20.204], [4.993, 6.887, 18.634], [1.282, 6.898, 22.526], [2.275, 10.382, 18.84], [1.28, 10.399, 22.526], [8.923, 6.874, 20.091], [2.75, 10.399, 23.916], [9.296, 8.648, 24.282], [7.556, 10.258, 18.519], [6.274, 8.629, 18.806], [4.045, 1.648, 24.288], [4.011, 3.394, 22.331], [6.306, 5.249, 18.695], [6.53, 6.899, 22.528], [1.609, 5.145, 24.339], [10.667, 8.649, 22.812], [5.422, 5.145, 22.815], [2.572, 8.65, 20.596], [2.932, 5.103, 17.417], [10.31, 8.676, 20.665], [9.252, 10.399, 22.325], [5.172, 5.172, 20.584], [2.644, 1.663, 20.539], [6.856, 8.647, 24.342], [10.372, 1.703, 20.732], [7.796, 8.601, 20.382], [1.603, 1.651, 24.341], [5.135, 1.629, 20.711], [1.087, 8.734, 19.032], [2.649, 5.223, 20.394], [4.049, 5.147, 24.284], [9.296, 1.643, 24.285], [0.686, 5.71, 13.855], [3.902, 6.83, 16.409], [2.68, 10.008, 12.384], [8.889, 0.551, 16.608], [3.062, 3.257, 16.269], [0.774, 9.201, 16.973], [9.857, 2.807, 18.467], [0.179, 0.182, 15.042], [8.972, 5.272, 13.142], [6.76, 3.526, 15.684], [5.24, 3.286, 12.681], [5.0, 10.451, 18.694], [2.746, 4.642, 12.477], [8.014, 4.373, 17.571], [10.437, 7.022, 15.945], [2.228, 7.456, 15.669], [6.416, 1.032, 12.044], [3.376, 5.278, 14.783], [2.972, 10.372, 15.672], [4.642, 8.845, 13.524], [0.263, 2.087, 13.571], [5.113, 10.249, 15.274]]}, "run_times": ["melt and quench of 2 cells with the learned potential PET-MAD, 64 runs (166 atoms): 2,033 to 5,588 s each on 4 vCPUs (AMD EPYC, Intel Xeon).", "r²SCAN relaxation, 128 runs (166 atoms): 487 to 14,001 s each on 16 vCPUs (AMD EPYC, Intel Xeon).", "HSE06 single point, 4 runs (166 atoms): 531 to 1,068 s each on 16 vCPUs (AMD EPYC, Intel Xeon)."]}